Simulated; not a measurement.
{"formula": "AgZnNi2F8", "space_group": "C2/m", "property": "band gap and magnetic moments under pressure", "method": {"name": "r²SCAN+U (U = 2.4 eV on Ni), from cells of slightly less and more volume with the shape and atoms relaxed, at 0 K", "program": "dft", "known_error": "In our tests of r²SCAN on nine mostly stiff crystals without moments, the gap's dE/d ln V was on average 1.0 eV from the measured one and its dE/dP 7 meV per GPa, though a soft crystal's error per GPa can be many times that, and those tests say nothing of a magnet's slopes."}, "notes": ["The remaining notes are on the crystal's structure and ground state.", "r²SCAN+U can choose the wrong magnetic order, or give one to a crystal that really has none."], "caution": "The crystal's structure or ground state is in some doubt; see the notes after the results.", "values": {"gap_slope_with_pressure_meV_per_GPa": -12.5, "gap_slope_with_log_volume_eV": 1.34, "least_direct_gap_slope_with_log_volume_eV": 2.02, "log_moment_slope_with_log_volume": 0.08, "hydrostatic_bulk_modulus_GPa": 107}, "structure": {"cell": {"a": 6.753, "b": 6.711, "c": 6.414, "beta": 92.6}, "sites": [["Ag", "2a", 0, 0, 0], ["Zn", "2c", 0, 0, 0.5], ["Ni", "4i", 0.498, 0, 0.2582], ["F", "4g", 0, 0.3171, 0], ["F", "4h", 0, 0.3054, 0.5], ["F", "4i", 0.2022, 0, 0.2612], ["F", "4i", 0.2131, 0, 0.7174]], "relaxed_in": "r²SCAN+U (U = 2.4 eV on Ni)", "starting_structure": "a calculated one from the Alexandria database"}, "ground_state": {"method": "r²SCAN+U", "program": "dft", "energy_above_hull_meV_per_atom": 36, "band_gap_eV": 0.66, "magnetic_order": "antiferromagnetic", "kind_of_order_is_decided_in_this_method": false}, "notes_on_the_results": {"notes": ["With 2% less and more volume (steps of 0.02 in ln V), and the shape and atoms relaxed, in the same magnetic order, the pressure changes by +2.25 and −2.03 GPa, which is a bulk modulus of 107 GPa. Each 1% of volume changes a by 0.38%, b by 0.46% and c by 0.17%, and the angles too.", "The r²SCAN+U gap changes by −27 meV when squeezed and by +27 meV when stretched, so dE/d ln V is 1.34 eV and dE/dP is −12.5 meV per GPa.", "The least direct gap changes by −40 meV when squeezed and by +40 meV when stretched, so its dE/d ln V is 2.02 eV and its dE/dP is −18.8 meV per GPa.", "The integral of the spin density's size, which is 0.40 μB per atom, changes by −0.19% when squeezed and by +0.14% when stretched, so d ln m/d ln V is 0.08.", "The remaining notes are on the crystal's structure and ground state.", "The magnetic order is undecided, since the lowest states are too close to rank with confidence.", "The gap depends on the order: in r²SCAN+U and on the same k-points, another state, with a net moment of 3.0 μB per formula unit, has a gap that is 0.07 eV narrower.", "The crystal has moments on Ag, which has no U, and in our tests on such compounds the gap in r²SCAN+U was typically a third of HSE06's."]}, "run_times": {"this_property": ["r²SCAN+U relaxation in a fixed cell, 9 runs (24 atoms, 128 k-points, spin-polarised): from 25 s (1 step) to 62 s (4 steps) on 16 vCPUs (AMD EPYC), summing to 6.3 min.", "r²SCAN+U single point with band energies, 3 runs (24 atoms, 128 k-points, bands at 37 k-points, spin-polarised): 20 to 32 s each on 16 vCPUs (AMD EPYC), summing to 74 s.", "Together these used 2.0 vCPU-hours."]}}